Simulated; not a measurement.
{"formula": "Ti5Ga3Al", "space_group": "P6_3/mcm", "property": "orbital make-up of the electronic states", "method": {"name": "r²SCAN, with Löwdin's projections of the states", "program": "our DFT code", "known_error": "In our tests on 61 crystals, our DFT code and VASP agreed within 0.05 eV on a centre and 1 point on a share nine times in ten, but another choice of orbitals often changes a share by 10 to 60% of itself, and typically moves a centre by 0.1 eV, or by 0.3 for an early metal's d and 0.7 for a metal's p."}, "notes": ["Our DFT code projects the states on free atoms' orbitals, made orthogonal by Löwdin's method, and our own script averages over energy, so counts and shares are approximate.", "A shell's centre is the mean energy of the middle 80% of its filled states, over all its element's atoms, and its marks are the means around their 10% and 90% points. Its count includes its share of the bonds, so a formally empty shell has one too.", "Energies are from the Fermi level, and states are counted down to −17 eV. A shell may have gaps between its marks, so its centre is a mean and needn't be a level. Weight in a distant band can pull a mark far out, and the centre too.", "Densities of states are of both spins, and are converged to about 5%, except beside narrow peaks and in dips. Those at the Fermi level are averaged over about 0.1 eV, so beside a steep edge they take in its tail.", "The rest of the states lies in shells that aren't named, such as most elements' outer s, or in no orbital, as between the atoms. Most metals' empty p shells aren't projected on, so their neighbours' counts and shares take in part of that weight.", "The remaining notes are on the crystal's structure and ground state.", "r²SCAN can give a metal moments that are too large, or that the real one lacks, and can choose the wrong order."], "caution": "The crystal's structure or ground state is in some doubt; see the notes after the results.", "structure": {"cell": {"a": 7.812, "c": 5.422}, "sites": [["Ti", "4d", "1/3", "2/3", 0], ["Ti", "6g", 0.2991, 0, 0.25], ["Ga", "6g", 0.6323, 0, 0.25], ["Al", "2b", 0, 0, 0]], "relaxed_in": "r²SCAN", "starting_structure": "a calculated one from the Alexandria database"}, "values": {"filled_shells": {"Ti 3d": {"electrons_per_atom": 3.0, "centre_eV": -1.42, "lower_mark_eV": -4.3, "upper_mark_eV": -0.3}, "Ga 4s": {"electrons_per_atom": 1.2, "centre_eV": -6.72, "lower_mark_eV": -8.4, "upper_mark_eV": -3.8}, "Ga 4p": {"electrons_per_atom": 2.5, "centre_eV": -2.54, "lower_mark_eV": -5.6, "upper_mark_eV": -1.0}, "Al 3p": {"electrons_per_atom": 2.2, "centre_eV": -3.79, "lower_mark_eV": -7.7, "upper_mark_eV": -1.2}}, "states_at_the_fermi_level_per_eV_per_atom": 0.62, "mean_states_per_eV_per_atom_in_ranges_from_the_fermi_level": {"−1.5 to 0 eV": 0.81, "−0.3 to 0 eV": 0.79, "0 to 0.3 eV": 0.85, "0 to 1.5 eV": 0.84}, "shares_at_the_fermi_level_percent": {"Ti 3d": 80, "Ga 4p": 10, "Al 3p": 4, "Ga 4s": 1, "the rest": 5}, "states_at_the_fermi_level_per_eV_per_atom_of_its_element": {"Ti 3d": 0.89, "Ga 4s": 0.017, "Ga 4p": 0.19, "Al 3p": 0.23}}, "ground_state": {"method": "r²SCAN", "program": "our DFT code", "energy_above_hull_meV_per_atom": 43, "magnetic_order": "antiferromagnetic", "kind_of_order_is_decided_in_this_method": false}, "notes_on_the_results": {"notes": ["Within 1.5 eV of the Fermi level the density of states, per eV and atom and averaged over about 0.1 eV, is highest (1.18) at +0.30 eV. It stays above half of that from +0.08 to +0.53 eV. Within 1.5 eV of the Fermi level it is lowest (0.49) at +0.65 eV.", "The remaining notes are on the crystal's structure and ground state.", "The magnetic order is undecided, since the lowest states are too close to rank with confidence."]}, "run_times": {"this_property": ["Our DFT code, r²SCAN single point with density of states (18 atoms, 252 k-points, 1,200-point k-mesh for the density of states, spin-polarised): 1.9 min on 16 vCPUs (AMD EPYC)."]}}